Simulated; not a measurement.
{"formula": "Fe2B", "space_group": "I4/mcm", "property": "relaxed structure and ground state", "method": {"name": "vdW-DF3-opt2", "program": "VASP 6.6.1", "in_general": "The crystal is relaxed with density functional theory in VASP, a plane-wave PAW code, using vdW-DF3-opt2, a nonlocal van der Waals functional, with spin. DFT starts from a learned potential's guess (PET-MAD or PET-OMat) where that lies near the starting structure, and from the starting structure too where the guess goes far. A few collinear magnetic orders are tried wherever a moment survives, and the relaxation keeps the starting symmetry unless such an order lowers it. All this is at 0 K, for perfectly ordered crystals, without zero-point energy, spin–orbit coupling or a Hubbard U. VASP gives the energies, forces and stresses, and our own optimiser moves the atoms and the cell, with the stress corrected for the finite cutoff.", "caveats": ["This functional's exchange is a GGA's, which makes a magnetic insulator's gap far too narrow, or closes it. In our test rev-vdW-DF2 gave NiCl₂ 1.0 eV, where HSE06 gave 4.2."]}, "notes": ["This functional's exchange is a GGA's, which makes a magnetic insulator's gap far too narrow, or closes it. In our test rev-vdW-DF2 gave NiCl₂ 1.0 eV, where HSE06 gave 4.2."], "values": {"volume_Å3_per_atom": 8.8, "density_g_per_cm3": 7.71, "formation_energy_eV_per_atom": -0.322, "band_gap_eV": 0.0, "magnetic_order": "ferromagnetic", "net_spin_moment_μB_per_formula_unit": 3.47, "largest_atomic_spin_moment_μB": 1.77}, "structure": {"cell": {"a": 5.016, "c": 4.196}, "sites": [["Fe", "8h", 0.1657, 0.6657, 0], ["B", "4a", 0, 0, 0.25]], "relaxed_in": "vdW-DF3-opt2", "starting_structure": "a measured one from the Crystallography Open Database", "before_relaxation": {"space_group": "I4/mcm", "cell": {"a": 5.109, "c": 4.249}, "sites": [["Fe", "8h", 0.1661, 0.6661, 0], ["B", "4a", 0, 0, 0.25]]}}, "measured": ["Measured at an unlisted temperature: a = 5.109 Å and c = 4.249 Å (Anisotropy in single-crystal refractory compounds, Proceedings of an international symposium 1, 3, 1968; COD 1511153). The relaxed volume is 4.8% smaller. In the measured cell, the relaxed fractional coordinates put every atom within 0.01 Å of its measured place."], "notes_on_the_results": {"notes": ["Relaxed Fe₂B: space group I4/mcm, 6 atoms in the primitive cell, 8.80 Å³ per atom, 7.71 g/cm³", "Neighbours: Fe has 4 B at 2.15 Å and 11 Fe at 2.35 to 2.68 Å. B has 2 B at 2.10 Å and 8 Fe at 2.15 Å.", "Formation energy: −0.322 eV per atom, from ferromagnetic bcc Fe (space group Im-3m) and α-rhombohedral B (space group R-3m).", "Magnetism: ferromagnetic, with a net moment of 3.47 μB per formula unit (μ₀M = 1.532 T). The moments within atomic spheres, whose radii are about 0.4 of each atom's shortest bond and so grow with it, are Fe 1.77, B −0.11 μB.", "This is the lowest state found from 16 collinear starts. On the structure relaxed from parallel spins, rougher runs with fewer k-points give the states these energies in meV per Fe, by the share of Fe–Fe pairs that are opposed: parallel, 0; none at 2.35 Å, half at 2.41 Å and none at 3.74 Å, +69; none at 2.35 Å, half at 2.41 Å and all at 3.74 Å (0.2 to 1.8 μB on Fe), +85; none at 2.35 Å, half at 2.41 Å and all at 3.74 Å, +90; all at 2.35 Å, half at 2.41 Å and half at 3.74 Å (0.6 to 1.6 μB on Fe), +114. With each relaxed and with the full k-points, the best other state of short period (none at 2.35 Å, none at 2.41 Å and all at 3.74 Å) lies 73 meV per Fe higher. An order that turns over less often, as with two layers up and two down, or unevenly, as with one spin in four, lies closer to parallel spins, at +65 meV per Fe with the full k-points, but isn't counted as the best other state. The list leaves out further states, from +123 up.", "Band gap (vdW-DF3-opt2): none, so it is a metal. The density of states at the Fermi level, averaged over about 0.1 eV, is 0.80 per eV per atom. Its spin polarisation is 21%, in favour of the minority spin."]}, "run_times": {"this_calculation": ["VASP, vdW-DF3-opt2 single point, 18 runs: from 32 s (6 atoms, 8×8×8 k-mesh, light settings) to 8.2 min (12 atoms, 500 k-points, spin-polarised) on 16 vCPUs, summing to 47 min.", "VASP, vdW-DF3-opt2 single point, 2 runs (24 atoms, spin-polarised): 6.0 min (128 k-points, light settings) and 9.6 min (216 k-points) on 32 vCPUs (AMD EPYC).", "The learned potential PET-OMat, finite-difference Hessian to precondition DFT's relaxation, 8 runs: from 7 s (6 atoms) to 10 s (12 atoms) on 4 vCPUs (AMD EPYC), summing to 69 s.", "VASP, vdW-DF3-opt2 relaxation, 7 runs: from 2.1 min (6 atoms, 7×7×7 k-mesh, 4 steps) to 17 min (12 atoms, 500 k-points, spin-polarised, 3 steps) on 16 vCPUs (AMD EPYC), summing to 51 min.", "VASP, vdW-DF3-opt2 relaxation (24 atoms, 100 k-points, spin-polarised, 4 steps): 19 min on 32 vCPUs (AMD EPYC).", "VASP, vdW-DF3-opt2 single point with band energies (6 atoms, 864 k-points, bands at 216 k-points, spin-polarised): 2.4 min on 16 vCPUs (Intel Xeon).", "Together these used 45 vCPU-hours."]}}